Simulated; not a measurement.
{"step": "TaCp(NH)(CO)* → TaCp(CO)* + NH*", "abbreviations": {"Cp": "cyclopentadienyl, C5H5"}, "face": "ε-TaN(10-11)", "about": "Part of a network of reactions for the thermal atomic layer deposition of TaN on itself. The slab was cut from the crystal at rev-vdW-DF2's lattice (a = 5.210, c = 2.913 Å), and is 9.2 Å thick, with its lowest 58% of atoms held and N outermost. In rev-vdW-DF2 it had the lowest surface energy of 12 endings with the film's own formula, of 4 low-index faces that aren't polar, each in its smallest cell. In rev-vdW-DF2's tests of this slab with Cl, CO and an adatom, a finer k-mesh than the energies' moved an energy of adsorption by up to 0.02 eV (0.7%), a wider cell (where the site was the same) by 0.006 eV (0.3%), and more held layers by 0.03 eV (1.1%), where the percentages are of those energies' mean size. Vibrations are taken on a rigid slab, so by the reduced mass the stretch of a bond to one of its N, other than H's, can be a quarter or more too low. The film is taken to be this form of the crystal, though it may grow in another, or be amorphous.", "method": "Plane-wave PAW DFT in our DFT code. rev-vdW-DF2 made the structures and vibrations, from starts that learned potentials proposed, and r²SCAN+rVV10, optB88-vdW and RPBE are single points on those structures. optB88-vdW is close kin to rev-vdW-DF2, so their agreement shows little, and RPBE has no dispersion, so it binds large fragments too weakly. A star marks what is adsorbed. Each fragment is alone in its cell on a clean face, where a film that grows is crowded and rough. Energies are electronic, with no zero-point energy unless they say so. The slab is Ta48N48, with its lowest 56 atoms held, in a cell of 1.12 nm² by 25 Å, with a dipole correction. Its k-mesh is 2×2 shifted for structures and 3×3 shifted for energies, which are extrapolated from a Gaussian smearing of 0.2 eV. Each energy had a search for lower electronic states. rev-vdW-DF2's also tested for a magnet, and the other methods have spin only where it found one. Wavenumbers are with the slab held still, so by the reduced mass the stretch of a bond to one of its atoms is too low, by up to about half where that atom is much the lighter. Reactants and products are each at their lowest found, and apart, from runs that aren't among those timed here. Atoms count as bonded within 1.22 times the sum of their covalent radii plus 0.1 Å, and hollows of different stacking aren't told apart.", "search": "The learned potential PET-MAD began 18 scans and 40 guesses with the bonds half made, and refined the lowest, which it also tried at 24 other places. Another learned potential climbed from 32 copies of the lowest tops. DFT tried 3 of the lowest paths, and a lower one may exist. Moves between sites and conformers are taken to be faster than the step. One calculator jumped between all these structures, which is the likely cause of any warning on its trajectory's energy.", "known_errors": ["Against 15 barriers of small molecules on Ru, Rh, Ir and NiAl, derived from measurements (three are those of functionals that match molecular beams, one of them RPBE), the mean absolute error was 0.41 eV (46% of the mean size) in rev-vdW-DF2, 0.50 (55%) in r²SCAN+rVV10, 0.35 (39%) in optB88-vdW and 0.16 (18%) in RPBE. On average rev-vdW-DF2 put the 7 from the gas 0.56 eV (77%) too low, the 5 splittings on the surface 0.29 eV (31%) too low and the 3 recombinations 0.28 eV (22%) too high. In rev-vdW-DF2, 29 differences between them of over 0.2 eV (0.87 on average) were 58% off, and 86% had the right sign. So rev-vdW-DF2 missed our pass mark (0.2 eV and 25%, with differences under 50% off and 85% right in sign). RPBE met it. Trends between faces are barely tested. No measured case had a halogen, a precursor or a large ligand, or was on Mo or a silicide.", "In all 26 whole reactions that were checked against tabulated enthalpies (of metal halides, carbonyls and RuO₄), all four methods put the way from the gaseous precursor to the film too far uphill, by a mean 1.6 to 1.9 eV a molecule (47% to 57% of the mean size). Their spread doesn't show this error, and how it's shared among the steps is unknown.", "A random 162 steps were searched again on PET-MAD alone, about three times as hard and from another seed. In rev-vdW-DF2 its top was over 0.1 eV lower (about 14% of a typical barrier) in 24, and that much higher in 11. Only 10 of the lower ones were converged saddles that lead to the products, and those were at most 0.5 eV lower.", "As a test of the program alone, VASP made r²SCAN+rVV10 single points on the same structures for 1099 steps of smaller fragments without spin. Its barriers differed from our DFT code's by a mean 0.004 eV (0.6% of their mean size), and by at most 0.03."], "outcome": "The top is a saddle that was converged on DFT's forces, with a negative curvature along its mode. DFT relaxations from its two sides gave the structures before and after it. Those could stop at 0.05 eV/Å, so either may be a shelf and no true minimum.", "top_above_the_reactants_eV": {"rev-vdW-DF2": 0.38, "r²SCAN+rVV10": 0.45, "optB88-vdW": 0.36, "RPBE": 0.32, "range": "0.13 eV, 34% of their mean size (0.09 eV without RPBE)"}, "reaction_energy_eV": {"rev-vdW-DF2": -0.57, "r²SCAN+rVV10": -0.59, "optB88-vdW": -0.6, "RPBE": -0.63, "range": "0.06 eV, 10% of their mean size (0.03 eV without RPBE)", "signs": "agree"}, "rates": {"about": "By transition-state theory, at kT/h over the highest in free energy of the top and the two sides, with no tunnelling, diffusion or count of equivalent paths. Where two fragments meet, a constant is per site, and is to be multiplied by both coverages. The adsorbate's atoms vibrate harmonically on a rigid slab, with imaginary modes and those under 50 cm⁻¹ raised to that, which understates the entropy of what is loosely bound.", "°C": [200, 300, 400], "forward": {"rev-vdW-DF2_zero_point_change_to_the_top_eV": -0.03, "rev-vdW-DF2_prefactor_over_the_top_at_300_°C_per_s": "5.8e+12", "log10_rate_constant_per_s": {"rev-vdW-DF2": [9.1, 9.7, 10.2], "r²SCAN+rVV10": [8.3, 9.1, 9.7], "optB88-vdW": [9.3, 9.9, 10.4], "RPBE": [9.7, 10.3, 10.7], "range": [1.4, 1.2, 1.0], "range_without_RPBE": [1.0, 0.8, 0.7]}}, "backward": {"rev-vdW-DF2_zero_point_change_to_the_top_eV": -0.01, "rev-vdW-DF2_prefactor_over_the_top_at_300_°C_per_s": "3.7e+12", "log10_rate_constant_per_s": {"rev-vdW-DF2": [2.5, 4.3, 5.6], "r²SCAN+rVV10": [1.5, 3.5, 4.9], "optB88-vdW": [2.4, 4.2, 5.5], "RPBE": [2.5, 4.3, 5.5], "range": [1.0, 0.8, 0.7], "range_without_RPBE": [1.0, 0.8, 0.7]}}}, "in_rev-vdW-DF2": {"apart": {"TaCp(NH)(CO)*": "Ta to 2 N and 4 Ta; C to 2 Ta; O to 1 Ta; N to 2 Ta", "TaCp(CO)*": "Ta to 2 N and 3 Ta; C to 2 Ta; O to 2 Ta", "NH*": "N to 3 Ta"}, "along_the_path": {"before": {"eV_against_the_top_on_the_structures_mesh": -0.23, "parting_Ta1–N14_Å": 2.04, "bonded": "Ta to 2 N and 3 Ta; C to 2 Ta; O to 1 Ta; N to 1 Ta"}, "top": {"eV_against_the_top_on_the_structures_mesh": 0.0, "parting_Ta1–N14_Å": 2.64, "bonded": "Ta to 2 N and 4 Ta; C to 2 Ta; O to 1 Ta; N to 2 Ta"}, "after": {"eV_against_the_top_on_the_structures_mesh": -0.05, "parting_Ta1–N14_Å": 3.18, "bonded": "Ta to 2 N and 4 Ta; C to 2 Ta; O to 1 Ta; N to 3 Ta"}}, "at_the_top": {"bonds_to_the_slab_Å": {"Ta1–N(s)": [2.1, 2.21], "Ta1–Ta(s)": [2.88, 3.09, 3.24, 3.4], "C12–Ta(s)": [2.24, 2.26], "O13–Ta(s)": [2.05], "N14–Ta(s)": [2.14, 2.16]}, "own_bonds_Å": {"Ta1–C2": 2.39, "Ta1–C4": 2.41, "C2–C4": 1.43, "Ta1–C6": 2.46, "C4–C6": 1.42, "Ta1–C8": 2.45, "C6–C8": 1.42, "Ta1–C10": 2.4, "C2–C10": 1.42, "C8–C10": 1.43, "Ta1–C12": 2.07, "C12–O13": 1.34, "Ta1–N14": 2.64}, "bader_charge_e": -1.11, "bader_charges_e": {"Ta1": 1.77, "C2": -0.15, "C4": -0.12, "C6": -0.14, "C8": -0.14, "C10": -0.17, "C12": -0.32, "O13": -1.1, "N14": -1.42}, "work_function_eV": {"clean": 4.28, "with_it": 3.83}, "d_band_centre_of_the_bonded_atoms_when_clean_eV": 0.92, "largest_move_of_a_slab_atom_Å": 0.16, "wavenumbers_cm-1": "14 54 67 83 125 149 164 188 294 299 314 353 376 450 461 529 595 597 630 708 756 789 804 822 828 832 885 915 996 1009 1051 1058 1116 1153 1248 1353 1360 1416 1426 3126 3136 3148 3149 3161 3422", "structure_Å": "Ta1 0.00 0.00 1.18; C2 -1.06 -0.39 3.27; H3 -2.10 -0.73 3.26; C4 -0.63 0.97 3.30; H5 -1.28 1.83 3.29; C6 0.79 0.98 3.29; H7 1.42 1.86 3.27; C8 1.24 -0.37 3.26; H9 2.28 -0.68 3.25; C10 0.09 -1.22 3.24; H11 0.10 -2.31 3.22; C12 -1.63 1.20 0.72; O13 -2.66 1.80 1.32; N14 1.96 -1.65 0.56; H15 2.12 -1.99 1.51; Ta(s) -1.53 0.11 -1.26; Ta(s) 0.41 2.72 -0.84; Ta(s) 0.52 -2.51 -0.81; N(s) 0.52 0.65 -0.87; Ta(s) 2.61 0.10 -0.48; N(s) -1.03 -1.52 0.15; Ta(s) -2.69 2.75 -0.50"}}, "doubts": ["Some of these results are doubtful; see the notes after them."], "notes_on_the_results": {"doubts": ["On a rigid slab the saddle has no imaginary mode, so its lowest one is left out of the rates."]}, "run_times": ["a search for a fragment's poses with the learned potential PET-MAD (111 atoms): 1,111 s on 16 vCPUs (AMD EPYC).", "a search for a step's saddles with the learned potential PET-MAD (111 atoms): 925 s on 16 vCPUs (AMD EPYC).", "rev-vdW-DF2 search for a saddle and its ends in our DFT code, with the learned potential PET-MAD choosing the steps, 2 runs (111 atoms): 1,095 to 1,260 s each on 16 vCPUs (AMD EPYC, Intel Xeon).", "rev-vdW-DF2 relaxation of a slab in our DFT code (96 atoms): 72 s on 16 vCPUs (AMD EPYC).", "rev-vdW-DF2 single point on a slab in our DFT code, with a search for lower electronic states, 3 runs (96 to 111 atoms): 51 to 1,028 s each on 16 vCPUs (Intel Xeon).", "r²SCAN+rVV10 single point on a slab in our DFT code, with a search for lower electronic states, 2 runs (96 to 111 atoms): 514 to 536 s each on 16 vCPUs (Intel Xeon).", "optB88-vdW single point on a slab in our DFT code, with a search for lower electronic states, 2 runs (96 to 111 atoms): 78 to 102 s each on 16 vCPUs (AMD EPYC).", "RPBE single point on a slab in our DFT code, with a search for lower electronic states, 2 runs (96 to 111 atoms): 99 to 153 s each on 16 vCPUs (AMD EPYC, Intel Xeon).", "searches for saddles and their ends with a learned potential, and not DFT (111 atoms): 28 s on one shared H100.", "rev-vdW-DF2 force constants of an adsorbate by finite differences in our DFT code, 3 runs (111 atoms): 983 to 1,537 s each on 16 vCPUs (AMD EPYC, Intel Xeon)."]}